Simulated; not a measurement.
{"material": "amorphous La₀.₆Al₀.₄O₁.₅ on monolayer MoS₂", "family": "amorphous insulators on monolayer channels", "design": {"channel": "MoS2", "host": "La", "guest": "Al", "share": 0.4, "nitrogen": 0}, "what": "one periodic stack of amorphous La₀.₆Al₀.₄O₁.₅ and monolayer MoS₂, with two interfaces", "formula": "Al18La26Mo12H8O70S24", "method": "A stack is periodic, with one perfect trigonal prismatic sheet of 12 formula units between the two faces of a film of the insulator. The film was melted and quenched alone by the learned potential PET-MAD, with every mass set to 25 u, and four hydrogens on each face, which extra anions balance (two H₂O in an oxide). Restraints kept it within 21 Å, the anions apart, and each hydrogen on an anion near its face. That potential, with D3's dispersion, laid the sheet on the film and set the stack's height. Then r²SCAN+rVV10 relaxed its atoms for up to about eight steps at Γ, and r²SCAN at one other k-point lined up the sheet and the film's middle by the potentials at their atoms. The insulator's edges are medians over 6 cells of the glass alone, which PET-MAD quenched and r²SCAN relaxed. They are from PBE0 with 1/ε∞ of exact exchange, in one snapshot of PET-MAD's zero-point and 300 K vibrations. The sheet is cut from the 2H crystal, as r²SCAN+rVV10 relaxes that. Its edges are the free sheet's in HSE06, each moved as spin–orbit coupling moves r²SCAN's. The code is our DFT code, but for the crystal, the spin–orbit shifts and the glass's ε∞, which are VASP's.", "check_against_measurements": {"summary": "This method failed its check, against 20 barriers for holes by photoemission on MoS₂ and WS₂ of one or more layers. A change of insulator was 1.31 eV off (root mean square), where 0.5 was allowed and predicting no change gives 1.28. The values were 1.0 eV off, and the worst, one each of TiO₂ and ZnO, 2.5 eV. Three changes of channel on silica were 0.95 eV off, against 0.57. Six conduction edges by internal photoemission were from 0.4 eV too low to 1.4 eV too high. These figures are from before hydrogen was tethered to the anions in the melt. The channel's gap, which the barrier for electrons subtracts, is unchecked, as are the density, the permittivity and the bonds.", "properties": {}}, "caveats": ["The barriers rest on the dipoles of the film's faces, which the potential and the assumed amount of hydrogen set, and the standard errors leave that out. The potential feels no long-range field, and nothing keeps a film unpolarised. So a stack's barriers are for the film's middle, between faces whose own can differ by 2 eV. An insulator that is grown on a sheet may meet it quite differently, and its screening of the sheet's gap isn't included.", "A stack has a gap if r²SCAN gives it over 0.3 eV at its one k-point. The others are averaged in, and the mean is unsound if they are the majority.", "By our own rule, a cell is partly crystallised if its cations' strongest Bragg peak is over half a perfect crystal's. Glassy ones have 0.15 to 0.4 of it, and some lie between.", "The hybrid's gaps of these glasses can miss those of real films by about 2 eV either way. Silica's is 9.9 eV against a measured 8.9 (Afanas'ev and Stesmans, 2000).", "The quick quench leaves defects in some films, such as molecules of water, or silicon with under four anions."], "this_stack": {"electron_barrier_ev": 3.484, "hole_barrier_ev": 0.392, "r2scan_gap_at_one_k_point_ev": 1.006}, "mean_of_all_stacks": {"electron_barrier_ev": 3.421, "hole_barrier_ev": 0.458, "percent_with_a_gap": 100.0}, "partly_crystallised": false, "strongest_bragg_peak_of_the_cations": 0.261, "closest_pair_across_without_hydrogen": {"atoms": "S–O", "angstrom": 2.81}, "hydrogens_on_no_anion": 0, "oxygens_with_two_or_more_hydrogens": 0, "quench_ps": 15.0, "structure_from_learned_potential": {"lattice_angstrom": [[11.0, 0.0, 0.0], [-5.5, 9.526, 0.0], [0.0, 0.0, 24.638]], "sites_fractional": [["Mo", 0.182, 0.6511, 0.0485], ["S", 0.845, 0.3146, 0.9888], ["S", 0.8466, 0.3174, 0.1115], ["Mo", 0.3467, 0.984, 0.0492], ["S", 0.0138, 0.6492, 0.9853], ["S", 0.0168, 0.6518, 0.111], ["Mo", 0.1789, 0.1515, 0.0487], ["S", 0.8439, 0.8166, 0.9868], ["S", 0.8478, 0.8173, 0.112], ["Mo", 0.346, 0.4834, 0.0494], ["S", 0.0107, 0.1496, 0.9861], ["S", 0.0138, 0.1506, 0.1125], ["Mo", 0.5124, 0.8168, 0.0507], ["S", 0.1811, 0.4839, 0.9856], ["S", 0.1807, 0.4854, 0.1125], ["Mo", 0.511, 0.3153, 0.0498], ["S", 0.1806, 0.9852, 0.9858], ["S", 0.1788, 0.9845, 0.111], ["Mo", 0.6784, 0.649, 0.05], ["S", 0.3468, 0.318, 0.9858], ["S", 0.3449, 0.3169, 0.1123], ["Mo", 0.8455, 0.9841, 0.05], ["S", 0.5132, 0.6511, 0.9871], ["S", 0.5112, 0.6488, 0.1132], ["Mo", 0.6758, 0.1469, 0.0504], ["S", 0.3488, 0.8184, 0.9863], ["S", 0.344, 0.8171, 0.1127], ["Mo", 0.8461, 0.4849, 0.0496], ["S", 0.5134, 0.1507, 0.9864], ["S", 0.5103, 0.1497, 0.1131], ["Mo", 0.0133, 0.8168, 0.0486], ["S", 0.6775, 0.4815, 0.9866], ["S", 0.6786, 0.482, 0.1131], ["Mo", 0.0156, 0.3171, 0.0496], ["S", 0.6774, 0.9816, 0.9877], ["S", 0.6792, 0.9829, 0.1139], ["O", 0.903, 0.27, 0.7475], ["O", 0.9279, 0.7475, 0.4238], ["O", 0.6517, 0.042, 0.6593], ["O", 0.2021, 0.3249, 0.3619], ["O", 0.4479, 0.2383, 0.3508], ["Al", 0.8905, 0.9611, 0.549], ["La", 0.2481, 0.601, 0.3628], ["O", 0.5934, 0.252, 0.8452], ["O", 0.3213, 0.2436, 0.6715], ["O", 0.307, 0.6598, 0.2692], ["O", 0.02, 0.4542, 0.4138], ["O", 0.7564, 0.5427, 0.5957], ["O", 0.1262, 0.0526, 0.3987], ["Al", 0.7273, 0.6719, 0.6339], ["O", 0.3652, 0.9925, 0.5811], ["La", 0.1873, 0.8868, 0.4322], ["O", 0.3919, 0.4242, 0.5859], ["Al", 0.7939, 0.6609, 0.2606], ["La", 0.1525, 0.2655, 0.5659], ["Al", 0.4874, 0.0739, 0.5278], ["O", 0.0049, 0.077, 0.7255], ["O", 0.044, 0.5628, 0.5945], ["O", 0.56, 0.2578, 0.5281], ["O", 0.2449, 0.9871, 0.2416], ["O", 0.2779, 0.6304, 0.6655], ["La", 0.2621, 0.1571, 0.7576], ["O", 0.6307, 0.98, 0.7788], ["O", 0.7984, 0.891, 0.4873], ["La", 0.1426, 0.7318, 0.2555], ["O", 0.2571, 0.3033, 0.471], ["O", 0.8586, 0.4727, 0.5114], ["Al", 0.7002, 0.3445, 0.4825], ["O", 0.5536, 0.6073, 0.4905], ["Al", 0.4831, 0.8049, 0.7719], ["O", 0.4424, 0.0158, 0.4601], ["O", 0.1314, 0.9186, 0.6909], ["Al", 0.5802, 0.0465, 0.7224], ["O", 0.5863, 0.6987, 0.608], ["Al", 0.5153, 0.3217, 0.2881], ["O", 0.8752, 0.748, 0.319], ["O", 0.3275, 0.7187, 0.8099], ["Al", 0.8609, 0.4654, 0.5832], ["O", 0.6778, 0.4476, 0.4328], ["O", 0.3763, 0.3372, 0.2605], ["O", 0.7479, 0.232, 0.4505], ["O", 0.7702, 0.2951, 0.6077], ["O", 0.0312, 0.5409, 0.8048], ["O", 0.6464, 0.9434, 0.3877], ["La", 0.8114, 0.3843, 0.2343], ["O", 0.8213, 0.6149, 0.8628], ["La", 0.5549, 0.8453, 0.4707], ["La", 0.9682, 0.2733, 0.3263], ["O", 0.6086, 0.5177, 0.6788], ["La", 0.1757, 0.7594, 0.751], ["O", 0.7799, 0.8503, 0.8482], ["La", 0.193, 0.4764, 0.8344], ["O", 0.6104, 0.0194, 0.5487], ["Al", 0.9737, 0.9034, 0.7166], ["O", 0.8155, 0.7746, 0.6914], ["O", 0.8648, 0.809, 0.5847], ["O", 0.7232, 0.1359, 0.8881], ["La", 0.8815, 0.5564, 0.3682], ["Al", 0.0374, 0.2505, 0.7157], ["La", 0.7091, 0.6322, 0.7728], ["O", 0.9689, 0.8168, 0.7781], ["O", 0.0895, 0.3464, 0.654], ["O", 0.005, 0.5478, 0.6986], ["La", 0.457, 0.8324, 0.6231], ["Al", 0.7453, 0.1254, 0.5993], ["La", 0.9927, 0.8345, 0.8675], ["O", 0.0941, 0.7712, 0.5123], ["O", 0.9047, 0.6271, 0.2211], ["O", 0.16, 0.7649, 0.3495], ["Al", 0.1025, 0.5141, 0.6518], ["O", 0.691, 0.7237, 0.2292], ["La", 0.5355, 0.3091, 0.6303], ["La", 0.4554, 0.4292, 0.4163], ["O", 0.555, 0.2118, 0.2471], ["La", 0.1444, 0.5882, 0.5058], ["La", 0.1985, 0.1298, 0.3052], ["O", 0.2385, 0.9476, 0.8187], ["O", 0.7619, 0.2875, 0.328], ["O", 0.9592, 0.1715, 0.4209], ["O", 0.8804, 0.0925, 0.584], ["O", 0.5337, 0.1769, 0.7267], ["O", 0.0815, 0.0948, 0.8463], ["La", 0.4505, 0.5736, 0.261], ["La", 0.1231, 0.8867, 0.5945], ["La", 0.5866, 0.1164, 0.3771], ["O", 0.9952, 0.3253, 0.8687], ["O", 0.9695, 0.068, 0.3097], ["La", 0.8555, 0.1, 0.8266], ["La", 0.3854, 0.4864, 0.6914], ["Al", 0.9307, 0.2961, 0.4553], ["O", 0.6694, 0.4871, 0.2845], ["O", 0.0286, 0.3431, 0.5149], ["La", 0.8133, 0.4006, 0.8725], ["O", 0.9313, 0.2585, 0.2292], ["Al", 0.4741, 0.5882, 0.5553], ["Al", 0.5836, 0.3007, 0.7799], ["Al", 0.1356, 0.211, 0.4207], ["O", 0.4702, 0.3703, 0.7755], ["O", 0.4643, 0.59, 0.3527], ["O", 0.0783, 0.0371, 0.5435], ["O", 0.3119, 0.7272, 0.4382], ["O", 0.5235, 0.6761, 0.7541], ["O", 0.3743, 0.6737, 0.5452], ["La", 0.8025, 0.6687, 0.502], ["Al", 0.9155, 0.4366, 0.7514], ["O", 0.7596, 0.4318, 0.7677], ["O", 0.0071, 0.5045, 0.2947], ["La", 0.8596, 0.9108, 0.381], ["O", 0.4202, 0.8784, 0.7178], ["O", 0.1906, 0.3466, 0.7576], ["H", 0.238, 0.0084, 0.204], ["H", 0.7298, 0.7847, 0.1983], ["H", 0.9221, 0.1801, 0.2087], ["H", 0.4758, 0.1402, 0.2273], ["H", 0.1253, 0.1469, 0.8788], ["H", 0.324, 0.9722, 0.8381], ["H", 0.7105, 0.808, 0.8763], ["H", 0.6328, 0.1199, 0.875]]}, "structure_after_r2scan": {"lattice_angstrom": [[11.0, 0.0, 0.0], [-5.5, 9.526, 0.0], [0.0, 0.0, 24.638]], "sites_fractional": [["Mo", 0.196, 0.6076, 0.0484], ["S", 0.8612, 0.2733, 0.9864], ["S", 0.86, 0.2757, 0.1117], ["Mo", 0.3618, 0.9412, 0.0484], ["S", 0.0296, 0.6081, 0.9848], ["S", 0.0305, 0.6085, 0.1114], ["Mo", 0.1942, 0.1087, 0.0489], ["S", 0.8599, 0.7765, 0.986], ["S", 0.8627, 0.7754, 0.1125], ["Mo", 0.3615, 0.4408, 0.0491], ["S", 0.0269, 0.1089, 0.9859], ["S", 0.0287, 0.1096, 0.113], ["Mo", 0.5286, 0.775, 0.0496], ["S", 0.1956, 0.4406, 0.985], ["S", 0.1959, 0.4424, 0.1128], ["Mo", 0.5266, 0.273, 0.0489], ["S", 0.1947, 0.9423, 0.9852], ["S", 0.1941, 0.9404, 0.1114], ["Mo", 0.6951, 0.6093, 0.0492], ["S", 0.3609, 0.2742, 0.9852], ["S", 0.3608, 0.2736, 0.1126], ["Mo", 0.8609, 0.9423, 0.0499], ["S", 0.5282, 0.6087, 0.9857], ["S", 0.5272, 0.6072, 0.1128], ["Mo", 0.6933, 0.1079, 0.0492], ["S", 0.3635, 0.775, 0.9852], ["S", 0.3608, 0.7746, 0.1123], ["Mo", 0.8616, 0.4422, 0.0486], ["S", 0.5287, 0.1078, 0.985], ["S", 0.5261, 0.1067, 0.1126], ["Mo", 0.027, 0.774, 0.0484], ["S", 0.6925, 0.4415, 0.9859], ["S", 0.6935, 0.4408, 0.112], ["Mo", 0.0289, 0.2766, 0.0494], ["S", 0.6943, 0.9419, 0.986], ["S", 0.6942, 0.9421, 0.1133], ["O", 0.8975, 0.2786, 0.7495], ["O", 0.9069, 0.7595, 0.4176], ["O", 0.6461, 0.0564, 0.6596], ["O", 0.1969, 0.3414, 0.362], ["O", 0.4433, 0.2524, 0.3445], ["Al", 0.8827, 0.9735, 0.5479], ["La", 0.2404, 0.612, 0.3632], ["O", 0.6026, 0.2594, 0.852], ["O", 0.3204, 0.2593, 0.6726], ["O", 0.3021, 0.6823, 0.2706], ["O", 0.0067, 0.4623, 0.4123], ["O", 0.7465, 0.5548, 0.5959], ["O", 0.123, 0.0701, 0.3968], ["Al", 0.7191, 0.6869, 0.6326], ["O", 0.3522, 0.9974, 0.5804], ["La", 0.1791, 0.9007, 0.4317], ["O", 0.384, 0.4363, 0.5863], ["Al", 0.7992, 0.6721, 0.2533], ["La", 0.1459, 0.2769, 0.5644], ["Al", 0.4768, 0.0835, 0.5282], ["O", 0.9976, 0.0864, 0.728], ["O", 0.0347, 0.5796, 0.5948], ["O", 0.5508, 0.2675, 0.529], ["O", 0.2555, 0.0108, 0.2425], ["O", 0.2608, 0.6476, 0.6691], ["La", 0.263, 0.1699, 0.7574], ["O", 0.6305, 0.9888, 0.7792], ["O", 0.7926, 0.9051, 0.4856], ["La", 0.1248, 0.7507, 0.2601], ["O", 0.2521, 0.3171, 0.4706], ["O", 0.8484, 0.4837, 0.5111], ["Al", 0.6901, 0.3536, 0.4829], ["O", 0.5446, 0.6202, 0.4906], ["Al", 0.4779, 0.8173, 0.7729], ["O", 0.4319, 0.0283, 0.4601], ["O", 0.1236, 0.9286, 0.6909], ["Al", 0.5796, 0.0596, 0.724], ["O", 0.5749, 0.7105, 0.6085], ["Al", 0.5129, 0.3445, 0.2832], ["O", 0.916, 0.7633, 0.3044], ["O", 0.3258, 0.7363, 0.8128], ["Al", 0.8518, 0.4787, 0.5828], ["O", 0.666, 0.4533, 0.4322], ["O", 0.3749, 0.3674, 0.2589], ["O", 0.7389, 0.2419, 0.4505], ["O", 0.7652, 0.3086, 0.6075], ["O", 0.0329, 0.5472, 0.8045], ["O", 0.6453, 0.9616, 0.3877], ["La", 0.807, 0.3883, 0.2308], ["O", 0.8639, 0.6274, 0.8897], ["La", 0.5472, 0.8575, 0.4706], ["La", 0.9583, 0.2865, 0.3275], ["O", 0.6005, 0.5328, 0.6793], ["La", 0.1701, 0.7662, 0.7483], ["O", 0.777, 0.8485, 0.8484], ["La", 0.2014, 0.4927, 0.8324], ["O", 0.6013, 0.0313, 0.5492], ["Al", 0.9669, 0.9123, 0.7177], ["O", 0.8078, 0.7896, 0.6903], ["O", 0.8525, 0.8198, 0.5831], ["O", 0.7213, 0.124, 0.8923], ["La", 0.8716, 0.5664, 0.3662], ["Al", 0.0312, 0.2606, 0.716], ["La", 0.6925, 0.6371, 0.7671], ["O", 0.9568, 0.8154, 0.7776], ["O", 0.0827, 0.3599, 0.6545], ["O", 0.9854, 0.5524, 0.6987], ["La", 0.4481, 0.846, 0.6236], ["Al", 0.7384, 0.1383, 0.5992], ["La", 0.0007, 0.8481, 0.8663], ["O", 0.0746, 0.7793, 0.509], ["O", 0.8932, 0.6256, 0.2088], ["O", 0.1551, 0.7747, 0.3528], ["Al", 0.0884, 0.5251, 0.6523], ["O", 0.7002, 0.749, 0.2289], ["La", 0.5317, 0.3229, 0.6309], ["La", 0.45, 0.4447, 0.4162], ["O", 0.5478, 0.243, 0.2352], ["La", 0.1356, 0.6013, 0.5058], ["La", 0.1959, 0.1528, 0.3037], ["O", 0.2377, 0.9576, 0.8156], ["O", 0.7478, 0.2908, 0.323], ["O", 0.9536, 0.1837, 0.4211], ["O", 0.8732, 0.1054, 0.5828], ["O", 0.5355, 0.1909, 0.7322], ["O", 0.0822, 0.1047, 0.8466], ["La", 0.4537, 0.6052, 0.2621], ["La", 0.1096, 0.8915, 0.594], ["La", 0.5759, 0.1293, 0.3772], ["O", 0.0044, 0.331, 0.8714], ["O", 0.9617, 0.0827, 0.3071], ["La", 0.8565, 0.1038, 0.8255], ["La", 0.3717, 0.4993, 0.6876], ["Al", 0.9215, 0.3072, 0.4554], ["O", 0.6715, 0.5074, 0.2822], ["O", 0.0225, 0.3571, 0.5141], ["La", 0.8285, 0.4076, 0.876], ["O", 0.9316, 0.2661, 0.2283], ["Al", 0.4644, 0.6002, 0.5553], ["Al", 0.5836, 0.3091, 0.7876], ["Al", 0.1313, 0.2269, 0.4202], ["O", 0.4715, 0.38, 0.7823], ["O", 0.4649, 0.6112, 0.3532], ["O", 0.0702, 0.0474, 0.5436], ["O", 0.3064, 0.7368, 0.4391], ["O", 0.5074, 0.6809, 0.7545], ["O", 0.3614, 0.6821, 0.5467], ["La", 0.7948, 0.6806, 0.4998], ["Al", 0.9087, 0.4449, 0.7534], ["O", 0.759, 0.4462, 0.7763], ["O", 0.9954, 0.516, 0.2926], ["La", 0.8551, 0.9316, 0.3816], ["O", 0.4181, 0.8929, 0.7193], ["O", 0.1873, 0.3578, 0.7561], ["H", 0.2549, 0.0315, 0.2045], ["H", 0.7499, 0.8451, 0.2171], ["H", 0.9236, 0.1762, 0.2215], ["H", 0.4672, 0.1494, 0.2313], ["H", 0.1192, 0.1703, 0.8764], ["H", 0.3229, 0.9721, 0.833], ["H", 0.7073, 0.8182, 0.8768], ["H", 0.6369, 0.1225, 0.8786]]}, "definitions": "The barrier for holes is the channel's valence edge less the insulator's, and that for electrons is the insulator's conduction edge less the channel's. By our own rule, the glass's valence edge passes over one filled level for every 20 anions, which in oxides usually puts it 0.2 to 0.7 eV under the highest, and with nitrogen can put it further. Its conduction edge passes over up to as many empty levels that are spread over fewer than ten atoms.", "run_times": ["r²SCAN and HSE06 on the channel in our DFT code, 2 runs (3 to 12 atoms): 8 to 30 s each on 16 vCPUs (AMD EPYC, Intel Xeon).", "melt, quench and vibrations of the glass with PET-MAD, 6 runs (100 atoms): 806 to 864 s each on 4 vCPUs (Intel Xeon).", "r²SCAN relaxation of the glass in our DFT code, 6 runs (100 atoms): 93 to 363 s each on 16 vCPUs (AMD EPYC, Intel Xeon).", "levels of the glass in our DFT code, once with HSE06 and twice with dielectric-dependent PBE0, 6 runs (100 atoms): 216 to 385 s each on 16 vCPUs (AMD EPYC).", "melt and quench of the film with PET-MAD, 16 runs (122 atoms): 1,519 to 2,433 s each on 4 vCPUs (AMD EPYC).", "relaxation of the sheet on the film with PET-MAD and D3, 16 runs (158 atoms): 473 to 673 s each on 4 vCPUs (AMD EPYC).", "r²SCAN+rVV10 relaxation of the stack in our DFT code, 16 runs (158 atoms): 81 to 330 s each on 16 vCPUs (AMD EPYC, Intel Xeon)."]}